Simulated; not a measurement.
{"subject": "Diffusion of one Cu adatom on two layers of pseudomorphic Ag on Mo(110)", "series": ["Adatoms on two layers of pseudomorphic Ag on Mo(110), in which the adatom changes", "Cu adatoms on Mo(110), with a pseudomorphic cap beneath them, in which the cap changes"], "substrate": "The cell has Ag₃₂Mo₄₈ and one adatom, in 10.89 × 10.89 Å at 109°, and is 24.4 Å high. It was cut from the bcc crystal (a = 3.143 Å in r²SCAN+rVV10), with close-packed rows along x, and its lowest 32 atoms are held. The added element's arrangement is a chosen model, begun on the sites that continue the metal's own stacking, and wasn't compared with others, such as mixed, clustered or misfitted ones. The clean slab was relaxed in each semilocal method, also from one random shake, after which it distorted by up to 0.56 Å in r²SCAN+rVV10 (which lowers the cell by 0.04 eV). Each method keeps its own lowest structure, and the others' began from r²SCAN+rVV10's. The lowest site's slab was also relaxed without its adatom. That found nothing lower in r²SCAN+rVV10 and PBEsol. It ended under that clean slab, by 0.12 eV in RPBE (with atoms moved by up to 1.2 Å). So there adsorption energies count from that reconstructed layer, which this cell's size may select, and whose arrangement the site may or may not share. The clean surface's other values, the changes from it and the names of places are of the first structure. No other reconstruction was tried, whatever the real face does.", "method": {"r²SCAN+rVV10": "Plane-wave PAW in the DFT code, with a cutoff of 450 eV (the middle of a smooth one), 3 × 3 k-points centred on Γ, Gaussian smearing of 0.15 eV extrapolated to zero, and a dipole correction. Sites and saddles were run without spin, unless a test of each found a lower magnetic state. Each site and saddle is converged to 0.03 eV/Å on DFT's own forces, and each saddle's DFT curvature along its path is negative or nearly zero, unless a doubt says otherwise. Forces had an SCF tolerance of 1e-6 eV an atom, which is looser than the default. Each energy had the default, and the program's search for lower electronic states.", "PBEsol": "Converged in the same way at its own lattice constant (-0.4%), with a cutoff of 420 eV. Its points began at r²SCAN+rVV10's, and it had no search of its own for other sites or paths.", "RPBE": "Converged in the same way at its own lattice constant (+1.0%), with a cutoff of 420 eV. r²SCAN+rVV10's points didn't give its barriers, so it had a search of its own, from those paths.", "search": "The learned potential PET-MAD-S v1.6.0 and then PET-OMAD-S v1.0.0, corrected to this case's 44 r²SCAN+rVV10 points, proposed the structures. From 9 unlike places it found 1 site and traced 12 paths between sites, and 2 exchanges with one surface atom, of which DFT followed the lowest if it came within about 0.6 eV of the hops. Every energy here is DFT's, but which sites a saddle joins, and the stability of each point in other directions, rest on that corrected potential.", "left_out": "The energies have no zero-point or thermal part, and no spin–orbit coupling. The cell is neutral, and the surface has no defects but those named."}, "known_errors": ["No measurement on a strained, capped, alloyed or partly covered metal was compared. Against 87 measured barriers on flat faces, mostly of metals, r²SCAN+rVV10's median error is 26% (0.08 eV), more often too high than too low, which misses our mark of 20%. Between cases that share an adatom or a substrate and differ by over 0.1 eV, it has the right order in 169 of 186 pairs, with a mean error of 47% of the mean difference. The measurements have errors too, and those of different laboratories sometimes differ severalfold. On the 67 that all three have, the median errors are 25% in r²SCAN+rVV10, 26% in PBEsol and 19% in RPBE.", "Against 26 measured adsorption energies of metal atoms, nearly all on metals, r²SCAN+rVV10's median error is 26% (0.53 eV; always guessing the measured median gives 15%), and it binds too strongly in 21. That misses our mark of 10%.", "A harder search from other starts, begun on another potential, was made for 24 random cases of this sort. It changed none of 31 barriers by over 0.03 eV, and 2 more had a value in only one of the searches. Rearranged structures are only met by chance, and it met one over 0.1 eV below the usual search's lowest in 1 of those cases. In one its lowest site was 1.6 eV (20%) higher.", "In 15 random cases on flat metals, two more layers with a finer k-mesh and more vacuum changed barriers by a mean of 0.01 eV (2% of their mean size) and at most 0.03 eV, and adsorption energies by a mean of 0.04 eV (1% or less of their mean size) and at most 0.14 eV. In 1 case the larger cell gave no barrier. In one more the two cells' lowest sites were unlike structures, 2.8 eV apart.", "In 11 random cases on flat metals, a wider cell changed barriers by a mean of 0.01 eV (3% of their mean size) and at most 0.07 eV, and adsorption energies by a mean of 0.04 eV (1% of their mean size) and at most 0.11 eV. In one more the two cells' lowest sites were unlike structures, 1.1 eV apart."], "meanings": "An adsorption energy is from the clean slab and the free atom, and is negative where the atom binds. A barrier for hopping is the highest saddle on the lowest route that was found from the adatom's lowest site to a copy of it, less that site's energy. A structure counts as rearranged, and not as a site, if an atom of the slab has left its place, or if the adatom lies over 2 Å below where it would touch the slab from above (by covalent radii). In an exchange the adatom takes a surface atom's place, and that atom becomes the adatom. Its barrier also counts from the lowest site.", "doubts": ["Some of these results are doubtful; see the notes after them."], "energies_eV": {"barrier for exchange with a surface atom": {"r²SCAN+rVV10": 0.744, "PBEsol": 0.811, "RPBE": 0.391}, "adsorption energy": {"r²SCAN+rVV10": -3.014, "PBEsol": -3.031, "RPBE": -2.104}}, "not_found": ["The barrier for hopping in the easiest direction isn't given in r²SCAN+rVV10 and PBEsol, as r²SCAN+rVV10's lowest route slides a whole endless row of the surface, which only so small a cell allows. That route's top lies 0.31 and 0.33 eV above the site.", "The barrier for hopping in the easiest direction isn't given in RPBE, as its saddle lies on another arrangement of the whole top layer than its site.", "The adsorption energy in the rearranged structure isn't given in r²SCAN+rVV10, as a structure that it uses has a whole endless row of the surface slid along, which only so small a cell allows."], "agreement_between_methods": ["The adsorption energy spans 0.927 eV among these 3 methods, or 34% of their mean size.", "They agree on the sign of each energy that more than one of them gives."], "rates_per_second": {"about": "At 25, 100, 250 and 400 °C, for crossing one copy of that saddle from the site that its barrier counts from, by transition-state theory with no tunnelling or recrossing. The prefactors haven't been checked against measurements, and an error of 0.1 eV in a barrier changes a rate 49-fold at 25 °C and 5.6-fold at 400 °C.", "exchange with a surface atom": {"prefactor": "6.2e12, 7.8e12, 1.1e13, 1.4e13 (assumed to be kT/h, so these rates may be tenfold off or more)", "r²SCAN+rVV10": "1.6e0, 7.0e2, 7.4e5, 3.8e7", "PBEsol": "1.2e-1, 8.7e1, 1.7e5, 1.2e7", "RPBE": "1.5e6, 4.1e7, 1.9e9, 1.7e10", "fastest_over_slowest": "1.3e7, 4.7e5, 1.1e4, 1.4e3"}}, "routes_in_r²SCAN+rVV10": {"barrier for exchange with a surface atom": "On the corrected potential the Ag atom that is pushed out ends 2.7 Å from where the adatom was, along [001]."}, "sites_and_saddles_in_r²SCAN+rVV10": {"lowest site": {"place": "a long bridge (the lattice's own site)", "nearest_neighbours_A": "1 Ag at 2.55, 1 Ag at 2.56, 1 Ag at 2.57, 1 Ag at 2.58", "height_over_the_clean_slab's_outermost_atom_A": 1.72, "most_displaced_atom_of_the_slab": "Ag, by 0.51 Å", "adatom's_Bader_charge_e": 0.05, "adatom's_Hirshfeld_moment_muB": 0.0, "change_in_the_work_function_eV": -0.08, "atoms_around_the_adatom_A": "Cu 0.00 0.00 0.00; Ag -1.34 -1.29 -1.74; Ag 1.34 1.49 -1.59; Ag 1.41 -1.27 -1.74; Ag -1.41 1.46 -1.59; Ag -0.17 0.32 -4.00; Ag -0.16 -3.80 -1.71"}, "saddle of the hop, whose barrier isn't given": {"energy_over_the_lowest_site_eV": 0.31, "nearest_neighbours_A": "1 Ag at 2.48, 1 Ag at 2.49, 1 Ag at 2.71", "height_over_the_clean_slab's_outermost_atom_A": 1.95, "most_displaced_atom_of_the_slab": "Ag, by 0.88 Å", "adatom's_Bader_charge_e": 0.05, "adatom's_Hirshfeld_moment_muB": 0.0, "change_in_the_work_function_eV": -0.15, "adatom's_rough_share_of_the_motion_along_the_path": 0.72, "atoms_around_the_adatom_A": "Cu 0.00 0.00 0.00; Ag -1.42 0.05 -2.03; Ag 1.54 -0.47 -1.90; Ag 0.52 2.06 -1.68; Ag -0.43 -2.47 -1.77; Ag -2.27 2.62 -1.89"}, "saddle of the exchange": {"energy_over_the_lowest_site_eV": 0.744, "nearest_neighbours_A": "1 Ag at 2.46, 3 Ag at 2.53", "height_over_the_clean_slab's_outermost_atom_A": 1.45, "most_displaced_atom_of_the_slab": "Ag, by 2.03 Å, with its neighbours 1 Cu at 2.46, 2 Ag at 2.73, 1 Ag at 2.74 Å", "adatom's_Bader_charge_e": 0.05, "adatom's_Hirshfeld_moment_muB": 0.0, "change_in_the_work_function_eV": -0.01, "adatom's_rough_share_of_the_motion_along_the_path": 0.45, "atoms_around_the_adatom_A": "Cu 0.00 0.00 0.00; Ag -1.42 -2.00 0.22; Ag 1.80 -0.96 -1.49; Ag 1.13 1.72 -1.47; Ag -1.61 1.35 -1.41; Ag -0.10 0.34 -3.71; Ag -3.39 -1.09 -1.44; Ag 0.05 -3.55 -1.47"}, "end of the exchange": {"nearest_neighbours_A": "1 Ag at 2.52, 1 Ag at 2.56, 2 Ag at 2.63, 2 Ag at 2.68, 1 Ag at 2.71, 1 Ag at 2.78, 1 Ag at 2.92", "height_over_the_clean_slab's_outermost_atom_A": -0.29, "most_displaced_atom_of_the_slab": "Ag, by 2.17 Å, with its neighbours 1 Cu at 2.52, 2 Ag at 2.78, 1 Ag at 2.80 Å", "place": "in the place of the atom that it pushed out", "adatom's_Bader_charge_e": 0.09, "adatom's_Hirshfeld_moment_muB": 0.0, "change_in_the_work_function_eV": -0.18, "atoms_around_the_adatom_A": "Cu 0.00 0.00 0.00; Ag -0.75 -1.10 2.14; Ag 0.49 1.37 -2.11; Ag -1.03 2.40 0.29; Ag 2.60 -0.18 0.33; Ag 0.73 -2.56 0.29; Ag -2.66 -0.17 0.34; Ag -1.27 -1.25 -2.04; Ag 1.43 -1.18 -2.07; Ag 1.68 2.38 0.27; Ag -2.23 1.30 -2.05; Ag -1.99 -2.83 0.34; Ag 3.21 1.31 -2.04"}, "rearranged structure": {"energy_over_the_lowest_site_eV": -0.002, "nearest_neighbours_A": "1 Ag at 2.55, 1 Ag at 2.56, 1 Ag at 2.57, 1 Ag at 2.58", "height_over_the_clean_slab's_outermost_atom_A": 1.72, "most_displaced_atom_of_the_slab": "Ag, by 1.51 Å, with its neighbours 1 Cu at 2.56, 1 Ag at 2.71, 1 Ag at 2.75, 1 Ag at 2.76, 1 Ag at 2.77, 1 Ag at 2.82, 1 Ag at 2.88, 1 Ag at 2.91, 1 Ag at 3.07 Å", "adatom's_Bader_charge_e": 0.05, "adatom's_Hirshfeld_moment_muB": 0.0, "change_in_the_work_function_eV": -0.08, "atoms_around_the_adatom_A": "Cu 0.00 0.00 0.00; Ag 1.34 1.30 -1.74; Ag -1.34 -1.49 -1.60; Ag -1.41 1.27 -1.73; Ag 1.41 -1.46 -1.60; Ag 0.17 -0.31 -4.00; Ag 0.15 3.80 -1.71"}}, "in_the_other_searches": {"RPBE": {"lowest site": {"nearest_neighbours_A": "2 Ag at 2.60, 2 Ag at 2.73", "size_of_the_adatom's_moment_muB": 0.0}, "saddle of the easiest hop": {"nearest_neighbours_A": "2 Ag at 2.57, 1 Ag at 2.80", "size_of_the_adatom's_moment_muB": 0.0}}}, "clean_surface": {"work_function_eV": {"r²SCAN+rVV10": 4.47, "PBEsol": 4.57, "RPBE": 4.27}, "top_layer's_d_band_centre_from_the_Fermi_level_eV": {"r²SCAN+rVV10": {"Ag": -4.47}}}, "free_atom": {"moment_muB": {"r²SCAN+rVV10": 1.0, "PBEsol": 1.0, "RPBE": 1.0}}, "notes_on_the_results": {"doubts": ["The separate search in RPBE gave a lower barrier for exchange with a surface atom. Its saddle isn't quite r²SCAN+rVV10's, so the difference may be a missed path's, and not the functional's.", "At the saddle of the hop an atom far from the adatom has moved by 0.8 Å, so its energy probably depends on the cell's size.", "At the rearranged structure an atom far from the adatom has moved by 1.2 Å, so its energy probably depends on the cell's size."]}, "run_times": ["r²SCAN+rVV10 relaxation of a bulk metal in the DFT code (1 atoms): 9 s on 8 vCPUs (AMD EPYC).", "r²SCAN+rVV10 relaxation of a clean slab (80 atoms): 612 s on 16 vCPUs (AMD EPYC).", "search for sites and paths on the learned potential PET-MAD-S v1.6.0 (81 atoms): 1,581 s on 8 vCPUs (AMD EPYC).", "r²SCAN+rVV10 single points that steer the search in the DFT code, 8 runs (81 atoms): 70 to 685 s each on 16 vCPUs (AMD EPYC, AMD EPYC 9755, AMD EPYC 9R45, Intel Xeon, Intel Xeon 6975P-C).", "search for sites and paths on the learned potential PET-OMAD-S v1.0.0, corrected to the DFT points so far, 3 runs (81 atoms): 512 to 1,435 s each on 16 vCPUs (AMD EPYC).", "r²SCAN+rVV10 points that settle a minimum, and its search for lower states, in the DFT code, 3 runs (81 atoms): 545 to 1,138 s each on 16 vCPUs (AMD EPYC, Intel Xeon).", "r²SCAN+rVV10 points that settle a saddle, and its search for lower states, in the DFT code, 3 runs (81 atoms): 844 to 1,918 s each on 16 vCPUs (AMD EPYC, AMD EPYC 9755, Intel Xeon).", "search for sites and paths on the learned potential PET-OMAD-S v1.0.0, corrected to the DFT points so far, 4 runs (81 atoms): 281 to 700 s each on 8 vCPUs (AMD EPYC, Intel Xeon).", "r²SCAN+rVV10 single point of a clean slab, with the search for lower states, in the DFT code (80 atoms): 872 s on 16 vCPUs (AMD EPYC).", "r²SCAN+rVV10 states of a free atom in the DFT code (1 atoms): 31 s on 8 vCPUs (AMD EPYC).", "r²SCAN+rVV10 single points for the adatom's vibrations in the DFT code, 2 runs (81 atoms): 251 to 948 s each on 16 vCPUs (AMD EPYC, Intel Xeon).", "PBEsol relaxation of a bulk metal in the DFT code (1 atoms): 7 s on 8 vCPUs (AMD EPYC).", "PBEsol relaxation of a clean slab, 2 runs (80 atoms): 41 to 298 s each on 16 vCPUs (AMD EPYC).", "PBEsol single point of a clean slab, with the search for lower states, in the DFT code (80 atoms): 490 s on 16 vCPUs (AMD EPYC).", "PBEsol states of a free atom in the DFT code (1 atoms): 11 s on 8 vCPUs (AMD EPYC).", "PBEsol points that settle a minimum, and its search for lower states, in the DFT code (81 atoms): 545 s on 16 vCPUs (Intel Xeon 6975P-C).", "PBEsol points that settle a saddle, and its search for lower states, in the DFT code, 3 runs (81 atoms): 447 to 746 s each on 16 vCPUs (AMD EPYC 9755, Intel Xeon).", "RPBE relaxation of a bulk metal in the DFT code (1 atoms): 7 s on 8 vCPUs (AMD EPYC).", "RPBE relaxation of a clean slab, 2 runs (80 atoms): 59 to 320 s each on 16 vCPUs (AMD EPYC).", "RPBE single point of a clean slab, with the search for lower states, in the DFT code (80 atoms): 504 s on 16 vCPUs (AMD EPYC).", "RPBE states of a free atom in the DFT code (1 atoms): 11 s on 8 vCPUs (AMD EPYC).", "RPBE points that settle a minimum, and its search for lower states, in the DFT code, 9 runs (81 atoms): 557 to 1,585 s each on 16 vCPUs (AMD EPYC 9755, Intel Xeon, Intel Xeon 6975P-C, Intel Xeon Platinum 8488C).", "RPBE points that settle a saddle, and its search for lower states, in the DFT code, 11 runs (81 atoms): 450 to 1,504 s each on 16 vCPUs (AMD EPYC, AMD EPYC 9755, Intel Xeon).", "RPBE single points that steer the search in the DFT code, 11 runs (81 atoms): 44 to 319 s each on 16 vCPUs (AMD EPYC, AMD EPYC 9755, Intel Xeon, Intel Xeon 6975P-C).", "search for sites and paths on the learned potential PET-OMat-S v1.0.0, corrected to the DFT points so far, 5 runs (81 atoms): 925 to 1,605 s each on 8 vCPUs (AMD EPYC).", "search for sites and paths on the learned potential PET-OMat-S v1.0.0, corrected to the DFT points so far, 3 runs (81 atoms): 669 to 853 s each on 16 vCPUs (AMD EPYC).", "r²SCAN+rVV10 points that settle a minimum, and its search for lower states, in the DFT code (81 atoms): 50 s on one H100.", "PBEsol points that settle a minimum, and its search for lower states, in the DFT code (81 atoms): 36 s on one H100.", "r²SCAN+rVV10 relaxation of a clean slab (80 atoms): 17 s on one H100.", "r²SCAN+rVV10 single point of a clean slab, with the search for lower states, in the DFT code (80 atoms): 31 s on one H100.", "PBEsol relaxation of a clean slab (80 atoms): 14 s on one H100.", "PBEsol single point of a clean slab, with the search for lower states, in the DFT code (80 atoms): 25 s on one H100.", "RPBE relaxation of a clean slab (80 atoms): 15 s on one H100.", "RPBE single point of a clean slab, with the search for lower states, in the DFT code (80 atoms): 25 s on one H100."]}